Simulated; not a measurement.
{"material": "amorphous SiO₂/largely crystalline HfO₂ with an oxide layer of 75% Ca and 25% Ti", "family": "dipole layers between amorphous silica and largely crystalline hafnia", "design": {"dopant": "Ti", "codopant": "Ca", "share": 75}, "added_cations_1e14_per_cm2": {"Ca": 5.44, "Ti": 1.81}, "method": "Learned potentials made this structure. NEP89 quenched the two films, and PET-MAD relaxed them, and then, with every mass set to 25 u, melted the middle of the stack at 5000 K, held it at 3200 K for 4.5 ps, cooled it to 1400 K in 9 ps and then to 100 K, and relaxed it. r²SCAN at 500 eV (PAW, Γ point, dipole correction) then relaxed it for up to 12 steps, towards 0.12 eV/Å. Atoms tagged 0 stayed where the potentials put them, and those tagged 2 moved as one body. The undoped stacks' and crystalline oxides' values were calculated beforehand in the DFT code, with the same PAW files. A threshold shift is the vacuum step of a blank, which is the same stack with a layer of HfO₂, less this stack's.", "check_against_measurements": "This method missed its check: for six elements, differences between mean shifts were 0.32 V off, where 0.25 was allowed and predicting no change gives 0.44. That supports a large change's direction, and not its size. The other quantities are unchecked. No measured shift was compared for Ca. Measured with Ti alone, in other stacks: about +0.25 V for 1 nm of its oxide (Maeng et al., Applied Physics Letters 96, 082905, 2010).", "limits": "There is no silicon channel, gate metal or fixed charge, and the layer was put at the interface by hand. The potentials have no explicit long-range electrostatics. PET-MAD's energies favour large dipoles more than r²SCAN's do, so it probably exaggerates differences between layers. The slab's free faces can set its gap. The melt's height is fixed by an assumed volume for each oxide, which the added thickness mostly repeats.", "note": "This is one small glass. Its step scatters from glass to glass by 0.6 to 1.2 V, depending on the layer, so only the mean of many is a prediction. A state's shares are as the DFT code divides it among the atoms, and another division would give other shares.", "zero_of_the_shifts": "The blank only adds HfO₂ to HfO₂, which should shift nothing, yet its vacuum step lies 0.26 ± 0.05 V from that of the stack with no layer, for an unknown cause. So the zero of these shifts is unsure by about that much, and those from the blank were mostly more negative than the measured ones.", "threshold_shift_of_all_cells_V": {"mean": -0.563, "standard_error": 0.072, "cells": 128, "mean_from_the_stack_with_no_layer": -0.298}, "r2SCAN": {"vacuum_step_hafnia_less_silica_eV": -0.951, "slab_gap_eV": 3.439, "highest_filled_state_shares": {"O": 0.95, "Si": 0.03, "Hf": 0.0, "Ca": 0.02, "Ti": 0.01}, "lowest_empty_state_shares": {"O": 0.18, "Si": 0.01, "Hf": 0.01, "Ca": 0.01, "Ti": 0.78}, "threshold_shift_V": -0.574, "largest_force_left_eV_per_angstrom": 0.054, "dopants": {"Ca": {"effective_coordination_number": 5.12, "oxygen_bond_angstrom": 2.368, "share_of_its_oxygens_on_Si": 0.61, "share_of_its_oxygens_on_Hf": 0.35}, "Ti": {"effective_coordination_number": 4.22, "oxygen_bond_angstrom": 1.887, "share_of_its_oxygens_on_Si": 0.3, "share_of_its_oxygens_on_Hf": 0.5}}, "Si_O_Si_bridges": 44, "oxygens_on_one_Si": 9, "O_O_bonds": 0}, "structure_from_the_learned_potentials": {"cell_angstrom": [10.5, 10.5, 29.0], "elements": "O Si Si O O O Si O O O O Si O Si Si O Si Si O O O Si Si O O O O O O O O O Si O O O Si Si O O O Si O O O O Si O Si O Si O O O O Si O O Si Si O O Si Si O O Si O Si O O O Hf O O Hf O O Hf O O O Hf Hf Hf O O Hf O O Hf O O Hf O O O Hf O O O O O O Hf Hf O O O O O O O O O O O Hf Hf O O O O O O Hf Hf O O Hf O O Hf Hf Hf O O O O Hf O Hf Hf Hf O Ca O Ca O Ti O Ca O Ca Ca O Ti Ca O O O O", "tags": "110111100111101011111011101101111001010000000011000001100111110010010000122122112221122122111222111111122111211212221221112122122211222221111221111111111111111111", "positions_angstrom": [[1.556, 2.766, 10.0], [1.633, 7.956, 9.546], [0.545, 3.571, 9.014], [0.382, 2.584, 12.332], [10.355, 4.634, 10.059], [6.563, 5.327, 12.588], [4.566, 1.461, 12.134], [4.433, 6.752, 5.427], [5.133, 9.379, 5.923], [9.318, 9.562, 11.006], [4.839, 5.508, 9.696], [9.95, 6.08, 10.708], [9.075, 0.812, 12.962], [8.955, 9.348, 7.064], [3.72, 9.239, 11.259], [5.259, 4.156, 5.483], [0.582, 9.027, 14.666], [8.919, 9.708, 12.574], [2.047, 8.889, 13.956], [5.22, 1.331, 10.591], [5.518, 3.042, 12.435], [8.358, 6.497, 8.317], [3.434, 8.011, 13.879], [8.223, 3.158, 12.265], [1.99, 4.651, 12.078], [4.256, 7.725, 7.864], [8.594, 6.498, 9.901], [9.768, 6.097, 12.282], [6.817, 6.023, 8.241], [3.565, 0.075, 12.068], [9.927, 8.85, 13.513], [7.449, 9.146, 12.979], [5.704, 0.101, 9.671], [9.848, 2.943, 8.04], [9.446, 10.3, 8.278], [3.147, 6.462, 14.14], [4.066, 5.213, 5.861], [1.804, 3.116, 11.627], [5.896, 3.523, 7.893], [5.955, 1.586, 5.968], [10.474, 4.151, 5.75], [6.244, 3.152, 6.348], [1.408, 8.662, 8.101], [2.59, 8.597, 5.86], [10.284, 9.016, 6.138], [8.441, 7.936, 7.638], [6.802, 3.906, 11.868], [9.342, 1.54, 10.4], [6.064, 0.06, 6.582], [7.864, 3.404, 6.161], [1.165, 8.214, 6.568], [2.559, 4.74, 5.414], [1.379, 4.453, 7.917], [7.299, 10.461, 9.77], [3.162, 2.411, 12.157], [1.242, 4.994, 6.365], [0.971, 6.608, 6.396], [2.575, 6.625, 9.508], [9.392, 2.089, 11.936], [8.888, 0.088, 9.794], [4.985, 9.252, 10.238], [6.858, 4.046, 10.23], [9.262, 3.897, 6.825], [3.867, 6.323, 8.654], [2.331, 9.054, 10.461], [5.434, 0.229, 8.081], [4.122, 8.143, 6.266], [0.359, 7.345, 10.246], [6.134, 4.733, 8.955], [9.126, 5.378, 7.467], [7.634, 10.082, 6.424], [3.843, 5.244, 7.46], [4.048, 2.335, 18.136], [5.554, 7.702, 21.77], [5.553, 10.425, 21.576], [0.187, 2.341, 18.338], [9.053, 7.702, 21.768], [7.305, 5.216, 23.531], [0.458, 7.659, 17.677], [4.003, 2.173, 16.182], [9.056, 10.425, 21.577], [0.303, 2.775, 23.581], [9.054, 3.923, 23.158], [9.096, 5.356, 19.326], [7.37, 2.153, 18.123], [3.803, 5.216, 23.531], [9.052, 2.451, 21.768], [3.812, 7.82, 18.262], [3.803, 8.024, 23.583], [7.303, 2.774, 23.586], [9.064, 9.961, 19.39], [10.257, 5.688, 17.602], [9.097, 0.883, 17.871], [9.055, 9.172, 23.16], [0.304, 8.024, 23.583], [0.304, 10.466, 23.534], [9.024, 8.368, 17.821], [1.994, 5.296, 19.464], [5.407, 8.95, 17.724], [7.011, 8.061, 15.485], [9.251, 5.247, 14.901], [5.911, 3.453, 18.642], [3.848, 1.147, 19.872], [0.302, 5.216, 23.531], [2.054, 3.922, 23.158], [7.092, 7.687, 17.442], [3.79, 9.124, 19.769], [7.358, 1.026, 19.918], [7.303, 10.465, 23.534], [7.27, 8.98, 19.432], [2.044, 1.423, 18.003], [9.055, 5.176, 21.574], [3.537, 4.114, 18.933], [2.054, 10.425, 21.576], [5.554, 5.176, 21.575], [5.554, 2.451, 21.771], [7.28, 6.126, 19.939], [5.554, 3.922, 23.158], [7.303, 6.587, 22.058], [2.217, 6.563, 17.897], [7.08, 0.342, 15.41], [0.275, 1.003, 19.939], [2.054, 2.45, 21.768], [3.813, 6.443, 19.958], [3.804, 2.775, 23.584], [3.803, 1.336, 22.059], [5.465, 5.224, 19.396], [7.304, 8.024, 23.585], [2.053, 5.176, 21.575], [2.054, 9.172, 23.159], [0.69, 3.84, 19.474], [5.667, 1.026, 17.937], [0.303, 6.586, 22.057], [5.554, 9.172, 23.16], [0.302, 1.336, 22.058], [2.053, 7.702, 21.767], [3.804, 10.466, 23.534], [2.364, 9.163, 17.57], [5.404, 0.783, 13.441], [2.083, 10.336, 19.392], [0.441, 9.08, 19.279], [7.303, 1.336, 22.06], [3.803, 6.587, 22.057], [5.628, 10.17, 19.448], [7.696, 3.013, 16.267], [5.869, 2.363, 14.91], [4.466, 8.931, 14.754], [8.012, 6.709, 13.633], [3.952, 7.962, 12.28], [9.034, 4.534, 16.451], [0.258, 6.477, 19.935], [4.133, 5.442, 12.234], [10.355, 3.092, 16.498], [0.868, 5.658, 13.84], [9.248, 1.287, 15.456], [5.342, 6.453, 17.848], [6.3, 9.624, 14.462], [2.848, 0.202, 15.786], [7.851, 5.711, 17.491], [0.564, 10.466, 15.359], [0.434, 7.757, 15.657], [8.794, 3.447, 18.817]]}, "structure_after_r2SCAN": {"cell_angstrom": [10.5, 10.5, 29.0], "elements": "O Si Si O O O Si O O O O Si O Si Si O Si Si O O O Si Si O O O O O O O O O Si O O O Si Si O O O Si O O O O Si O Si O Si O O O O Si O O Si Si O O Si Si O O Si O Si O O O Hf O O Hf O O Hf O O O Hf Hf Hf O O Hf O O Hf O O Hf O O O Hf O O O O O O Hf Hf O O O O O O O O O O O Hf Hf O O O O O O Hf Hf O O Hf O O Hf Hf Hf O O O O Hf O Hf Hf Hf O Ca O Ca O Ti O Ca O Ca Ca O Ti Ca O O O O", "tags": "110111100111101011111011101101111001010000000011000001100111110010010000122122112221122122111222111111122111211212221221112122122211222221111221111111111111111111", "positions_angstrom": [[1.569, 2.758, 9.978], [1.64, 7.944, 9.526], [0.545, 3.571, 9.014], [0.412, 2.59, 12.314], [10.35, 4.617, 10.057], [6.601, 5.308, 12.542], [4.566, 1.44, 12.078], [4.433, 6.752, 5.427], [5.133, 9.379, 5.923], [9.376, 9.566, 10.899], [4.842, 5.501, 9.693], [9.96, 6.08, 10.664], [9.109, 0.793, 12.852], [8.955, 9.348, 7.064], [3.747, 9.219, 11.22], [5.259, 4.156, 5.483], [0.664, 8.961, 14.473], [8.951, 9.694, 12.452], [2.116, 8.824, 13.746], [5.175, 1.355, 10.528], [5.544, 3.034, 12.374], [8.358, 6.497, 8.317], [3.513, 7.961, 13.778], [8.251, 3.147, 12.236], [2.041, 4.647, 12.009], [4.256, 7.725, 7.864], [8.572, 6.474, 9.906], [9.862, 6.131, 12.233], [6.817, 6.023, 8.241], [3.56, 0.059, 12.024], [9.962, 8.838, 13.372], [7.477, 9.138, 12.811], [5.716, 0.12, 9.658], [9.848, 2.943, 8.04], [9.446, 10.3, 8.278], [3.254, 6.418, 14.079], [4.066, 5.213, 5.861], [1.832, 3.112, 11.594], [5.896, 3.523, 7.893], [5.955, 1.586, 5.968], [10.474, 4.151, 5.75], [6.244, 3.152, 6.348], [1.408, 8.662, 8.101], [2.59, 8.597, 5.86], [10.284, 9.016, 6.138], [8.441, 7.936, 7.638], [6.836, 3.893, 11.825], [9.382, 1.582, 10.344], [6.064, 0.06, 6.582], [7.864, 3.404, 6.161], [1.165, 8.214, 6.568], [2.559, 4.74, 5.414], [1.379, 4.453, 7.917], [7.311, 10.543, 9.789], [3.176, 2.396, 12.146], [1.242, 4.994, 6.365], [0.971, 6.608, 6.396], [2.574, 6.61, 9.501], [9.431, 2.102, 11.882], [8.9, 0.132, 9.762], [5.016, 9.263, 10.21], [6.891, 4.03, 10.196], [9.262, 3.897, 6.825], [3.867, 6.323, 8.654], [2.341, 9.016, 10.463], [5.434, 0.229, 8.081], [4.122, 8.143, 6.266], [0.326, 7.334, 10.128], [6.134, 4.733, 8.955], [9.126, 5.378, 7.467], [7.634, 10.082, 6.424], [3.843, 5.244, 7.46], [4.191, 2.295, 17.817], [5.712, 7.634, 21.42], [5.71, 10.358, 21.226], [0.338, 2.275, 18.013], [9.211, 7.634, 21.418], [7.463, 5.148, 23.181], [0.605, 7.581, 17.432], [4.109, 2.19, 15.876], [9.214, 10.357, 21.227], [0.461, 2.707, 23.231], [9.211, 3.855, 22.808], [9.246, 5.286, 18.995], [7.506, 2.081, 17.822], [3.96, 5.149, 23.181], [9.209, 2.384, 21.418], [3.95, 7.763, 17.908], [3.96, 7.957, 23.233], [7.461, 2.706, 23.236], [9.211, 9.898, 19.066], [10.397, 5.601, 17.281], [9.241, 0.821, 17.558], [9.213, 9.104, 22.81], [0.462, 7.956, 23.232], [0.462, 10.399, 23.183], [9.176, 8.284, 17.55], [2.154, 5.224, 19.125], [5.552, 8.895, 17.411], [7.125, 8.026, 15.263], [9.32, 5.176, 14.643], [6.058, 3.387, 18.334], [3.994, 1.085, 19.534], [0.46, 5.149, 23.181], [2.212, 3.854, 22.808], [7.232, 7.624, 17.216], [3.922, 9.059, 19.426], [7.504, 0.952, 19.581], [7.461, 10.397, 23.183], [7.403, 8.923, 19.102], [2.197, 1.359, 17.665], [9.213, 5.108, 21.224], [3.702, 4.08, 18.578], [2.212, 10.357, 21.226], [5.712, 5.108, 21.225], [5.712, 2.383, 21.42], [7.424, 6.092, 19.593], [5.712, 3.855, 22.808], [7.461, 6.519, 21.707], [2.368, 6.487, 17.561], [7.208, 0.302, 15.223], [0.427, 0.938, 19.597], [2.212, 2.383, 21.418], [3.967, 6.393, 19.61], [3.961, 2.707, 23.234], [3.961, 1.268, 21.709], [5.612, 5.169, 19.054], [7.462, 7.956, 23.235], [2.21, 5.108, 21.225], [2.212, 9.104, 22.809], [0.843, 3.778, 19.131], [5.793, 0.974, 17.597], [0.46, 6.518, 21.707], [5.712, 9.105, 22.81], [0.46, 1.268, 21.708], [2.211, 7.635, 21.416], [3.961, 10.398, 23.184], [2.473, 9.093, 17.251], [5.446, 0.739, 13.328], [2.225, 10.27, 19.05], [0.586, 9.018, 18.996], [7.46, 1.269, 21.709], [3.961, 6.519, 21.707], [5.75, 10.113, 19.106], [7.834, 2.941, 15.98], [5.999, 2.371, 14.692], [4.516, 8.899, 14.653], [8.078, 6.712, 13.499], [4.043, 7.923, 12.194], [9.149, 4.444, 16.176], [0.419, 6.428, 19.571], [4.196, 5.383, 12.209], [10.511, 3.023, 16.177], [0.949, 5.633, 13.786], [9.37, 1.228, 15.212], [5.482, 6.388, 17.507], [6.374, 9.591, 14.327], [2.941, 0.225, 15.461], [7.984, 5.64, 17.196], [0.659, 10.382, 15.192], [0.528, 7.645, 15.399], [8.944, 3.378, 18.49]]}, "run_times": ["melt and quench of 2 cells with the learned potential PET-MAD, 64 runs (162 atoms): 3,599 to 6,695 s each on 4 vCPUs (AMD EPYC, Intel Xeon).", "r²SCAN relaxation, 128 runs (162 atoms): 122 to 796 s each on 16 vCPUs (AMD EPYC, Intel Xeon).", "HSE06 single point, 4 runs (162 atoms): 448 to 781 s each on 16 vCPUs (AMD EPYC, Intel Xeon)."]}